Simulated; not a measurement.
{"material": "amorphous SiO₂/largely crystalline HfO₂ with an oxide layer of 75% Pb and 25% Sm", "family": "dipole layers between amorphous silica and largely crystalline hafnia", "design": {"dopant": "Pb", "codopant": "Sm", "share": 25}, "added_cations_1e14_per_cm2": {"Pb": 5.44, "Sm": 1.81}, "method": "Learned potentials made this structure. NEP89 quenched the two films, and PET-MAD relaxed them, and then, with every mass set to 25 u, melted the middle of the stack at 5000 K, held it at 3200 K for 4.5 ps, cooled it to 1400 K in 9 ps and then to 100 K, and relaxed it. r²SCAN in our DFT code at 500 eV (PAW, Γ point, dipole correction) then relaxed it for up to 12 steps, towards 0.12 eV/Å. Atoms tagged 0 stayed where the potentials put them, and those tagged 2 moved as one body. The undoped stacks' and crystalline oxides' values were calculated beforehand in our DFT code, with the same PAW files. A threshold shift is the vacuum step of a blank, which is the same stack with a layer of HfO₂, less this stack's. The learned potential is poor for open 4f shells, so it melted Y in place of Sm, and only the DFT relaxation tells the two apart. There Sm is trivalent, with its 4f electrons held in the core, so their levels are left out of the gap.", "check_against_measurements": "This method missed its check: for six elements, differences between mean shifts were 0.32 V off, where 0.25 was allowed and predicting no change gives 0.44. That supports a large change's direction, and not its size. The other quantities are unchecked. No measured shift was compared for Pb. No measured shift was compared for Sm.", "limits": "There is no silicon channel, gate metal or fixed charge, and the layer was put at the interface by hand. The potentials have no explicit long-range electrostatics. PET-MAD's energies favour large dipoles more than r²SCAN's do, so it probably exaggerates differences between layers. The slab's free faces can set its gap. The melt's height is fixed by an assumed volume for each oxide, which the added thickness mostly repeats.", "note": "This is one small glass. Its step scatters from glass to glass by 0.6 to 1.2 V, depending on the layer, so only the mean of many is a prediction. A state's shares are as our DFT code divides it among the atoms, and another division would give other shares.", "caution": "Some of these results are doubtful; see the notes after them.", "zero_of_the_shifts": "The blank only adds HfO₂ to HfO₂, which should shift nothing, yet its vacuum step lies 0.26 ± 0.05 V from that of the stack with no layer, for an unknown cause. So the zero of these shifts is unsure by about that much, and those from the blank were mostly more negative than the measured ones.", "threshold_shift_of_all_cells_V": {"mean": -0.701, "standard_error": 0.072, "cells": 126, "mean_from_the_stack_with_no_layer": -0.436}, "r2SCAN": {"vacuum_step_hafnia_less_silica_eV": -0.339, "slab_gap_eV": 3.126, "highest_filled_state_shares": {"Si": 0.01, "O": 0.72, "Hf": 0.02, "Pb": 0.24, "Sm": 0.0}, "lowest_empty_state_shares": {"Si": 0.02, "O": 0.36, "Hf": 0.03, "Pb": 0.59, "Sm": 0.01}, "threshold_shift_V": -1.456, "largest_force_left_eV_per_angstrom": 0.112, "dopants": {"Pb": {"effective_coordination_number": 3.1, "oxygen_bond_angstrom": 2.286, "share_of_its_oxygens_on_Si": 0.31, "share_of_its_oxygens_on_Hf": 0.69}, "Sm": {"effective_coordination_number": 5.65, "oxygen_bond_angstrom": 2.336, "share_of_its_oxygens_on_Si": 0.3, "share_of_its_oxygens_on_Hf": 0.7}}, "Si_O_Si_bridges": 45, "oxygens_on_one_Si": 6, "O_O_bonds": 0}, "structure_from_the_learned_potentials": {"cell_angstrom": [10.5, 10.5, 30.0], "elements": "Si O O Si O O Si O O O O O O O O O O O Si Si O Si O O O O Si Si O O Si O O Si Si O Si O Si Si O O O O Si Si O O O O O O O Si Si O O O Si Si Si O O Si O O O Si O O O Si O O O O Hf O O O O Hf O O O O Hf O O O O O O Hf O Hf O O Hf O O O O Hf Hf Hf Hf Hf O Hf Hf Hf Hf O Hf Hf Hf O Hf O O O O Hf O Hf O O O O O O O O O O Hf O O Hf O Hf O O O Pb O Pb Sm O Sm Pb O Pb O Pb O Pb O O O", "tags": "00100110100011011001000010011011101100100111100001101101110010010111010111121121111211222212122221221222112121112122112211122111221212221122211211111111111111111", "positions_angstrom": [[9.808, 4.388, 6.256], [6.827, 3.411, 8.05], [9.46, 6.855, 12.431], [0.954, 9.727, 6.704], [6.502, 7.398, 5.708], [4.827, 6.716, 10.176], [2.957, 4.477, 9.38], [2.878, 5.903, 8.612], [8.64, 7.536, 10.043], [0.759, 0.532, 5.718], [5.803, 4.938, 6.26], [9.678, 7.114, 7.712], [5.045, 5.565, 12.56], [3.661, 1.704, 11.803], [9.866, 4.404, 7.871], [2.984, 8.334, 9.445], [9.603, 1.233, 12.347], [4.779, 7.23, 7.545], [6.358, 0.833, 6.692], [9.89, 0.608, 13.868], [8.28, 4.0, 5.862], [10.03, 7.358, 6.149], [0.396, 3.266, 5.764], [7.738, 0.859, 7.591], [6.359, 4.455, 10.511], [0.888, 8.255, 6.023], [6.811, 3.658, 6.454], [9.939, 6.962, 10.892], [2.521, 9.829, 11.534], [4.859, 0.7, 7.408], [10.476, 4.2, 9.355], [2.964, 7.265, 11.903], [5.797, 0.337, 12.391], [3.263, 0.778, 7.842], [5.84, 3.389, 9.372], [3.154, 4.807, 10.963], [3.914, 7.117, 8.888], [10.159, 9.804, 7.726], [5.328, 1.717, 11.767], [6.037, 6.415, 6.903], [4.265, 3.652, 8.869], [8.505, 6.779, 14.905], [5.842, 3.018, 12.622], [1.536, 3.753, 9.192], [4.012, 6.098, 11.467], [0.844, 1.93, 6.569], [7.196, 6.24, 8.062], [6.655, 10.052, 5.711], [10.175, 5.834, 5.582], [1.159, 1.428, 10.835], [10.388, 5.576, 10.212], [2.39, 1.992, 7.132], [0.67, 8.03, 10.807], [2.642, 0.847, 10.895], [7.415, 8.677, 6.105], [0.645, 10.032, 14.009], [9.729, 3.097, 10.3], [3.257, 0.818, 9.429], [9.21, 0.554, 8.238], [8.287, 7.394, 8.48], [10.059, 1.609, 10.849], [6.299, 2.237, 5.847], [8.869, 8.301, 5.461], [2.255, 8.338, 10.908], [10.222, 1.77, 7.768], [7.561, 5.089, 12.908], [8.638, 10.087, 14.15], [6.245, 4.522, 12.158], [7.6, 8.695, 7.747], [9.229, 0.582, 9.862], [2.43, 9.941, 7.372], [8.08, 6.598, 13.342], [4.716, 8.704, 20.144], [6.278, 7.206, 18.986], [8.348, 5.624, 18.569], [6.263, 9.057, 24.528], [4.485, 1.556, 20.29], [1.215, 7.097, 15.973], [2.765, 9.059, 24.53], [7.666, 3.047, 19.43], [8.002, 0.317, 18.71], [9.571, 9.358, 18.833], [9.737, 0.106, 20.825], [4.509, 6.654, 22.525], [3.869, 6.108, 18.466], [9.102, 8.028, 17.398], [4.508, 2.656, 24.102], [9.761, 6.618, 24.487], [1.011, 9.378, 22.716], [2.761, 3.805, 24.539], [2.013, 2.463, 19.213], [6.259, 1.363, 24.472], [2.641, 4.755, 16.755], [2.762, 10.494, 22.996], [1.004, 1.408, 22.517], [6.263, 10.494, 23.0], [4.507, 1.403, 22.516], [9.939, 2.614, 20.556], [9.763, 10.498, 23.003], [9.763, 9.061, 24.534], [9.634, 5.37, 20.897], [4.512, 9.376, 22.711], [8.012, 1.407, 22.52], [4.513, 7.91, 24.106], [0.955, 1.284, 20.397], [8.126, 1.454, 20.413], [1.009, 2.656, 24.107], [2.895, 4.312, 18.797], [6.256, 3.805, 24.529], [0.977, 6.426, 20.407], [7.969, 6.716, 20.278], [9.415, 4.002, 19.161], [8.014, 7.91, 24.107], [6.27, 5.7, 20.949], [6.26, 5.245, 23.006], [2.76, 5.245, 23.012], [4.582, 6.702, 20.248], [2.429, 7.777, 20.202], [1.012, 7.912, 24.112], [9.759, 1.366, 24.477], [6.535, 9.034, 17.059], [2.82, 0.393, 20.878], [6.25, 0.592, 20.782], [9.761, 5.248, 23.013], [8.015, 6.656, 22.524], [3.307, 6.906, 16.46], [7.878, 8.727, 20.02], [9.958, 10.365, 16.882], [8.012, 4.13, 22.719], [8.015, 9.379, 22.714], [2.826, 5.276, 20.781], [2.762, 6.617, 24.483], [1.044, 10.245, 18.996], [2.757, 1.363, 24.467], [1.011, 4.132, 22.725], [6.265, 6.614, 24.477], [6.259, 9.4, 18.966], [0.854, 5.069, 18.851], [4.507, 4.127, 22.714], [8.01, 2.659, 24.106], [9.759, 3.807, 24.539], [2.964, 9.401, 19.2], [4.535, 0.315, 18.744], [1.007, 6.659, 22.529], [3.177, 8.6, 17.461], [0.495, 5.062, 16.277], [6.972, 7.703, 12.96], [8.219, 1.382, 16.599], [10.019, 8.486, 15.516], [4.509, 3.309, 19.487], [7.226, 6.857, 17.026], [7.65, 9.654, 12.0], [5.823, 1.974, 10.202], [5.645, 8.705, 14.85], [9.875, 2.74, 17.622], [2.853, 10.197, 14.166], [5.28, 6.735, 15.931], [1.012, 1.463, 16.751], [10.06, 1.825, 14.9], [3.38, 8.211, 14.749], [10.118, 7.727, 19.905]]}, "structure_after_r2SCAN": {"cell_angstrom": [10.5, 10.5, 30.0], "elements": "Si O O Si O O Si O O O O O O O O O O O Si Si O Si O O O O Si Si O O Si O O Si Si O Si O Si Si O O O O Si Si O O O O O O O Si Si O O O Si Si Si O O Si O O O Si O O O Si O O O O Hf O O O O Hf O O O O Hf O O O O O O Hf O Hf O O Hf O O O O Hf Hf Hf Hf Hf O Hf Hf Hf Hf O Hf Hf Hf O Hf O O O O Hf O Hf O O O O O O O O O O Hf O O Hf O Hf O O O Pb O Pb Sm O Sm Pb O Pb O Pb O Pb O O O", "tags": "00100110100011011001000010011011101100100111100001101101110010010111010111121121111211222212122221221222112121112122112211122111221212221122211211111111111111111", "positions_angstrom": [[9.808, 4.388, 6.256], [6.827, 3.411, 8.05], [9.462, 6.86, 12.41], [0.954, 9.727, 6.704], [6.502, 7.398, 5.708], [4.834, 6.695, 10.16], [2.959, 4.481, 9.384], [2.878, 5.903, 8.612], [8.667, 7.548, 10.029], [0.759, 0.532, 5.718], [5.803, 4.938, 6.26], [9.678, 7.114, 7.712], [5.042, 5.536, 12.553], [3.602, 1.793, 11.75], [9.866, 4.404, 7.871], [3.006, 8.341, 9.46], [9.477, 1.357, 12.293], [4.779, 7.23, 7.545], [6.358, 0.833, 6.692], [9.675, 0.721, 13.811], [8.28, 4.0, 5.862], [10.03, 7.358, 6.149], [0.396, 3.266, 5.764], [7.738, 0.859, 7.591], [6.348, 4.443, 10.484], [0.888, 8.255, 6.023], [6.811, 3.658, 6.454], [9.966, 6.982, 10.882], [2.51, 9.864, 11.536], [4.859, 0.7, 7.408], [10.493, 4.224, 9.348], [3.015, 7.294, 11.915], [5.653, 0.323, 12.366], [3.263, 0.778, 7.842], [5.832, 3.372, 9.363], [3.145, 4.826, 10.96], [3.914, 7.117, 8.888], [10.159, 9.804, 7.726], [5.264, 1.72, 11.739], [6.037, 6.415, 6.903], [4.265, 3.652, 8.869], [8.269, 6.82, 14.773], [5.826, 2.999, 12.594], [1.543, 3.751, 9.178], [4.025, 6.103, 11.465], [0.844, 1.93, 6.569], [7.196, 6.24, 8.062], [6.655, 10.052, 5.711], [10.175, 5.834, 5.582], [1.107, 1.425, 10.828], [10.425, 5.603, 10.193], [2.39, 1.992, 7.132], [0.703, 8.037, 10.819], [2.601, 0.869, 10.887], [7.415, 8.677, 6.105], [0.492, 10.244, 14.009], [9.714, 3.132, 10.261], [3.228, 0.814, 9.424], [9.21, 0.554, 8.238], [8.287, 7.394, 8.48], [10.014, 1.648, 10.825], [6.299, 2.237, 5.847], [8.869, 8.301, 5.461], [2.286, 8.366, 10.932], [10.222, 1.77, 7.768], [7.575, 5.055, 12.82], [8.464, 10.125, 13.968], [6.234, 4.496, 12.126], [7.6, 8.695, 7.747], [9.215, 0.593, 9.848], [2.43, 9.941, 7.372], [7.998, 6.61, 13.19], [4.342, 8.777, 20.022], [5.901, 7.278, 18.879], [7.973, 5.671, 18.5], [5.882, 9.153, 24.414], [4.132, 1.593, 20.186], [0.959, 7.022, 15.755], [2.383, 9.156, 24.416], [7.303, 3.097, 19.278], [7.594, 0.377, 18.57], [9.187, 9.437, 18.716], [9.352, 0.186, 20.694], [4.128, 6.75, 22.411], [3.471, 6.186, 18.362], [8.734, 8.1, 17.282], [4.126, 2.752, 23.988], [9.38, 6.714, 24.372], [0.63, 9.475, 22.602], [2.38, 3.901, 24.425], [1.516, 2.568, 19.046], [5.878, 1.459, 24.358], [2.316, 4.742, 16.661], [2.38, 10.59, 22.882], [0.622, 1.504, 22.403], [5.882, 10.59, 22.886], [4.126, 1.5, 22.402], [9.539, 2.69, 20.465], [9.381, 10.594, 22.888], [9.382, 9.158, 24.42], [9.268, 5.452, 20.788], [4.131, 9.473, 22.596], [7.63, 1.503, 22.406], [4.132, 8.006, 23.992], [0.559, 1.37, 20.297], [7.739, 1.518, 20.286], [0.628, 2.752, 23.992], [2.503, 4.367, 18.696], [5.875, 3.901, 24.415], [0.598, 6.512, 20.291], [7.586, 6.797, 20.175], [9.062, 4.078, 19.072], [7.633, 8.006, 23.993], [5.888, 5.772, 20.834], [5.878, 5.341, 22.891], [2.379, 5.342, 22.898], [4.198, 6.784, 20.154], [2.065, 7.864, 20.16], [0.631, 8.008, 23.997], [9.378, 1.462, 24.363], [6.043, 9.058, 16.89], [2.438, 0.5, 20.756], [5.881, 0.648, 20.675], [9.38, 5.344, 22.899], [7.633, 6.752, 22.41], [2.945, 6.94, 16.412], [7.499, 8.8, 19.894], [9.604, 10.458, 16.801], [7.631, 4.226, 22.605], [7.634, 9.475, 22.6], [2.44, 5.347, 20.664], [2.38, 6.713, 24.369], [0.665, 10.343, 18.893], [2.376, 1.459, 24.353], [0.629, 4.228, 22.61], [5.883, 6.71, 24.363], [5.869, 9.447, 18.808], [0.472, 5.174, 18.711], [4.126, 4.223, 22.6], [7.628, 2.755, 23.992], [9.378, 3.903, 24.425], [2.565, 9.467, 19.117], [4.143, 0.363, 18.627], [0.626, 6.755, 22.415], [2.668, 8.633, 17.394], [0.194, 5.0, 16.073], [6.917, 7.653, 12.644], [7.868, 1.502, 16.478], [9.796, 8.535, 15.393], [4.089, 3.338, 19.382], [6.87, 6.824, 16.874], [7.504, 9.682, 11.876], [5.806, 1.957, 10.181], [5.327, 8.629, 14.671], [9.502, 2.825, 17.511], [2.665, 10.503, 14.295], [4.844, 6.695, 15.751], [0.678, 1.536, 16.738], [9.697, 1.935, 14.855], [3.071, 8.483, 14.749], [9.757, 7.814, 19.772]]}, "notes_on_the_results": {"known_limit": "Where our DFT code holds a lanthanide's 4f shell in the core, it uses pslibrary's PAW files with an added f projector. That projector was set by agreement with VASP, so a repeat in VASP isn't wholly independent. "}, "run_times": ["melt and quench of 2 cells with the learned potential PET-MAD, 64 runs (161 atoms): 2,015 to 6,331 s each on 4 vCPUs (AMD EPYC, Intel Xeon).", "r²SCAN relaxation in our DFT code, 127 runs (161 atoms): 126 to 974 s each on 16 vCPUs (AMD EPYC, Intel Xeon).", "HSE06 single point in our DFT code, 4 runs (161 atoms): 677 to 1,255 s each on 16 vCPUs (AMD EPYC, Intel Xeon)."]}